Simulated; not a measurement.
{"subject": "Diffusion of Cl in place of Cu, with one Cu vacancy, along the coincidence interface of Al-terminated θ-CuAl2(001) with N-terminated WC-type TaN(0001)", "series": ["Vacancies, alone or with a guest, diffusing along the coincidence interface of Al-terminated θ-CuAl2(001) with N-terminated WC-type TaN(0001), in which the moving element changes", "Diffusion of Cl in place of Cu, with one Cu vacancy, along interfaces of CuAl2 (θ phase), in which the liner or cap changes"], "method": "Plane-wave PAW r²SCAN, at a cutoff of 510 eV, with no spin–orbit coupling, zero-point energy, tunnelling or entropy. The periodic cell has 210 sites and one defect, 8.5 Å from its images. Its size is fixed, as are the atoms at its second interface, 13.8 Å away through the CuAl2 and 9.8 Å on the other side. The perfect crystal's cell has 96 sites, and meshes that are about as dense. A learned potential proposed the defect's forms and the hops between them, some of several atoms at once, from 4.5 Å into the CuAl2, where heights are negative, to 1.0 Å beyond the interface. The guest wasn't tried on the sites of the TaN or inside that, where it may lie lower. An optimiser of ours then relaxed on r²SCAN's forces the forms that might be lowest, and the forms and saddles of the lowest routes, aiming at 0.03 eV/Å, on 4 k-points and with a Gaussian smearing of 0.25 eV. Those runs had no spin. It passed by those of the host's hops that the potential, corrected by the case's DFT results, put about 0.3 eV or more under their route's top. For some lesser hop it found only a path that stays under the route's top, and no saddle. Hops in which atoms pass from site to site in a ring round the cell, or that take an antisite about half its width from the rest of the defect, were left out. Each relaxed hop was traced from end to end, in steps that move no atom by more than about 1 Å, so a short one may have no points but its ends and its top. No frequencies were calculated. Each energy is a single point on 24 k-points, with a search for lower electronic states, extrapolated from a smearing of 0.15 eV. There the program solves a few k-points and interpolates to the rest, and the search's trials take a coarser mesh. The other methods are such single points on r²SCAN's deciding structures, on 24 k-points, scaled to their own volume of CuAl2: PBEsol (480 eV, lengths × 1.0011) and RPBE (480 eV, lengths × 1.0199). Lengths, charges and moments are r²SCAN's. A route is a chain of hops that carries Cl on without end, at least partly along the named direction, and its migration barrier is its highest point over that defect's lowest form. A guest and its vacancy or extra atom travel together, within about half the cell's width, so routes on which they part are left out. Of the host's atoms only Cu was sent from site to site, so forms and routes with antisites weren't sought, though any that turned up count. They could raise or lower the barrier. Each migration barrier counts from the lowest state in its own cell, so where the interface binds the mover it can have a higher one than the crystal and still carry more.", "known_errors": "In random cases without a gap, a second search, twice as hard and on another potential, changed the easiest direction's value by 0.03 eV on average (2% of the mean value), and by over 0.1 eV in 4 of 32, and the other direction's by 0.02 eV on average (1% of the mean value), and by over 0.1 eV in 3 of 32. In tests, mostly of metals' grain boundaries, a new search in a cell of about twice the area changed the easiest direction's value by 0.15 eV on average (8% of the mean value), and by over 0.1 eV in 7 of 12, and the other direction's by 0.13 eV on average (6% of the mean value), and by over 0.1 eV in 3 of 11. One ordered boundary or interface at 0 K isn't a real one, which is more disordered and has many routes. ", "lab_check": "This sort missed its lab check, of activation energies along wires' interfaces. Differences between liners or caps were off by 0.39 eV, or 128% of their measured size. Real liners and caps are often amorphous, and ours are crystals.", "clean_interface": {"method": "r²SCAN", "surface_cells_of_wire_and_partner": [3, 15], "angle_between_their_shortest_lattice_vectors_deg": 15.0, "wire_strain_percent": 0, "partner_principal_strains_percent": [0.1, -3.7], "wire_thickness_A": 13.8, "partner_thickness_A": 9.8, "wire_atoms_in_a_full_layer": 18, "wire_atoms_added_at_the_interface": 15, "wires_outer_layers": [{"atoms": 14, "spacing_from_the_partners_first_layer_A": 1.09}], "pairs_across_the_interface": {"Al-N": {"shortest_A": 1.87, "within_2.3_A": {"pairs_per_nm2": 38.9, "mean_A": 1.99}}, "Al-Ta": {"shortest_A": 2.94, "within_3.49_A": {"pairs_per_nm2": 38.9, "mean_A": 3.05}}, "Cu-N": {"shortest_A": 3.08}}, "work_of_parting_one_layer_within_the_wire_J_m2": 2.54, "found_by": "learned potentials' searches over translations and the number of the wire's formula units, with the lowest forms relaxed in r²SCAN. The orientation and termination were chosen, and the interface was kept sharp.", "antisites": "The clean interface already has Cu on or near sites of the crystal's Al (2.6 to 3.2 Å from the plane) and Al on a site of the crystal's Cu (3.6 Å from the plane). Sites here are named by their atoms in the clean cell. So a guest or vacancy in such an atom's place is really on the other sublattice, and its binding includes that antisite's removal, while the other element in its place restores the crystal's order."}, "doubts": ["Some of these results are doubtful; see the notes after them."], "in_the_perfect_crystal": [{"defect": "Cl in place of Cu, with one Cu vacancy", "searched": {"PET-MAD": {"starts": 111, "forms": 48, "paths": 224}, "r²SCAN": {"forms": 7, "paths": 4, "further_tops_looked_at": 10}}, "forms": [{"form": "A", "Cl": {"neighbours_A": {"Al": [2.32, 2.51, 2.54]}, "next_atom_beyond_those_A": 2.87, "Voronoi_volume_A3": 19.0, "from_the_nearest_Cu_site_A": 2.43}, "antisites": ["Al on Cu, 2.4 Å from the empty site"], "atoms_between_sites": ["Cl"], "element_of_the_empty_site": "Cu", "emptiest_Cu_site_before_it_was_emptied": {"neighbours_A": {"Cu": [2.4, 2.4], "Al": [2.56, 2.56, 2.56, 2.56, 2.56, 2.56, 2.56, 2.56]}, "next_atom_beyond_those_A": 4.24, "Voronoi_volume_A3": 12.1}, "nearest_atom_to_that_site_now_A": 2.17, "Cl_to_that_A": 2.43, "host_atoms_well_off_their_sites": 1, "over_the_lowest_form_eV": {"r²SCAN": 0.0}}, {"form": "B", "Cl": {"neighbours_A": {"Al": [2.31, 2.52, 2.54]}, "next_atom_beyond_those_A": 2.89, "Voronoi_volume_A3": 19.3, "from_the_nearest_Cu_site_A": 2.42}, "antisites": ["Al on Cu, 4.9 Å from the empty site"], "atoms_between_sites": ["Cl"], "element_of_the_empty_site": "Cu", "emptiest_Cu_site_before_it_was_emptied": {"neighbours_A": {"Cu": [2.4, 2.4], "Al": [2.56, 2.56, 2.56, 2.56, 2.56, 2.56, 2.56, 2.56]}, "next_atom_beyond_those_A": 4.24, "Voronoi_volume_A3": 12.1}, "nearest_atom_to_that_site_now_A": 2.35, "Cl_to_that_A": 2.42, "host_atoms_well_off_their_sites": 1, "over_the_lowest_form_eV": {"r²SCAN": 0.06}}, {"form": "C", "Cl": {"neighbours_A": {"Cu": [2.49, 3.09], "Al": [2.49, 2.63, 2.82, 2.86, 3.11]}, "next_atom_beyond_those_A": 3.2, "Voronoi_volume_A3": 18.7, "from_the_nearest_Cu_site_A": 2.01}, "antisites": ["Al on Cu, 4.9 Å from the empty site"], "atoms_between_sites": ["Cl"], "element_of_the_empty_site": "Cu", "emptiest_Cu_site_before_it_was_emptied": {"neighbours_A": {"Cu": [2.4, 2.4], "Al": [2.56, 2.56, 2.56, 2.56, 2.56, 2.56, 2.56, 2.56]}, "next_atom_beyond_those_A": 4.24, "Voronoi_volume_A3": 12.1}, "nearest_atom_to_that_site_now_A": 0.13, "Cl_to_that_A": 3.33, "host_atoms_well_off_their_sites": 1, "over_the_lowest_form_eV": {"r²SCAN": 0.17}}, {"form": "D", "Cl": {"neighbours_A": {"Al": [2.39, 2.39, 2.41]}, "next_atom_beyond_those_A": 2.76, "Voronoi_volume_A3": 18.2, "from_the_nearest_Cu_site_A": 2.72}, "antisites": ["Al on Cu, 2.6 Å from the empty site", "Al on Cu, 4.2 Å from the empty site"], "atoms_between_sites": ["Cl"], "element_of_the_empty_site": "Al", "emptiest_Cu_site_before_it_was_emptied": {"neighbours_A": {"Cu": [2.4, 2.4], "Al": [2.56, 2.56, 2.56, 2.56, 2.56, 2.56, 2.56, 2.56]}, "next_atom_beyond_those_A": 4.24, "Voronoi_volume_A3": 12.1}, "nearest_atom_to_that_site_now_A": 0.16, "Cl_to_that_A": 2.72, "host_atoms_well_off_their_sites": 2, "over_the_lowest_form_eV": {"r²SCAN": 1.2}}], "main_hops": [{"hop": 1, "between_forms": ["D", "B"], "atoms_that_move_A": [["Al", 2.33], ["Al", 2.24]], "Al_at_the_top": {"neighbours_A": {"Cu": [2.34, 2.44], "Al": [2.66, 2.67, 2.74, 2.8, 2.82, 2.84, 2.91], "Cl": [2.81]}, "next_atom_beyond_those_A": 3.84, "Voronoi_volume_A3": 15.4}, "top_over_its_two_ends_eV": {"r²SCAN": [0.11, 1.24]}, "top_over_the_lowest_form_eV": {"r²SCAN": 1.3}}, {"hop": 2, "between_forms": ["one that isn't listed", "one that isn't listed"], "atoms_that_move_A": [["Cl", 2.91]], "Cl_at_the_top": {"neighbours_A": {"Al": [2.25, 2.25]}, "next_atom_beyond_those_A": 2.94, "Voronoi_volume_A3": 20.4}, "top_over_the_lowest_form_eV": {"r²SCAN": 1.32}}, {"hop": 3, "between_forms": ["D", "C"], "atoms_that_move_A": [["Al", 2.31], ["Cl", 1.73]], "Cl_at_the_top": {"neighbours_A": {"Al": [2.4, 2.41, 2.41]}, "next_atom_beyond_those_A": 2.77, "Voronoi_volume_A3": 18.4}, "top_over_its_two_ends_eV": {"r²SCAN": [0.17, 1.19]}, "top_over_the_lowest_form_eV": {"r²SCAN": 1.37}}], "lowest_route_in_any_direction": {"hops_in_a_repeat": 20, "repeat_A": 4.8, "highest_hop": 3, "migration_barrier_eV": {"r²SCAN": 1.37, "PBEsol": 1.33, "RPBE": 1.17}}}], "at_the_interface": [{"defect": "Cl in place of Cu, with one Cu vacancy", "searched": {"PET-MAD": {"starts": 526, "forms": 306, "paths": 379}, "r²SCAN": {"forms": 17, "paths": 8, "further_tops_looked_at": 10}}, "forms": [{"form": "A", "Cl": {"height_A": -1.94, "neighbours_A": {"Al": [2.33, 2.38], "Cu": [2.38]}, "next_atom_beyond_those_A": 2.99, "Voronoi_volume_A3": 19.2, "from_the_nearest_Cu_site_A": 1.21}, "emptiest_Cu_site_before_it_was_emptied": {"height_A": -2.53, "neighbours_A": {"Al": [2.38, 2.42, 2.48, 2.54, 2.69, 2.7], "Cu": [2.48, 2.49, 2.54]}, "next_atom_beyond_those_A": 3.08, "Voronoi_volume_A3": 12.8}, "nearest_atom_to_that_site_now_A": 1.86, "Cl_to_that_A": 1.86, "host_atoms_well_off_their_sites": 1, "over_the_lowest_form_eV": {"r²SCAN": 0.0}}, {"form": "B", "Cl": {"height_A": -1.67, "neighbours_A": {"Cu": [2.26, 2.67], "Al": [2.46, 2.48, 2.89], "N": [2.74, 2.8]}, "next_atom_beyond_those_A": 3.14, "Voronoi_volume_A3": 16.6, "from_the_nearest_Cu_site_A": 1.77}, "emptiest_Cu_site_before_it_was_emptied": {"height_A": -2.5, "neighbours_A": {"Al": [2.45, 2.45, 2.46, 2.49, 2.55, 2.71], "Cu": [2.59, 2.66, 2.71, 2.79]}, "next_atom_beyond_those_A": 3.33, "Voronoi_volume_A3": 13.2}, "nearest_atom_to_that_site_now_A": 0.73, "Cl_to_that_A": 3.61, "host_atoms_well_off_their_sites": 2, "over_the_lowest_form_eV": {"r²SCAN": 1.2}}, {"form": "C", "Cl": {"height_A": -2.11, "neighbours_A": {"Al": [2.23, 2.31], "Cu": [2.28]}, "next_atom_beyond_those_A": 2.71, "Voronoi_volume_A3": 18.6, "from_the_nearest_Cu_site_A": 2.02}, "antisites": ["Al on Cu, 4.6 Å from the empty site"], "atoms_between_sites": ["Cl"], "element_of_the_empty_site": "Cu", "emptiest_Cu_site_before_it_was_emptied": {"height_A": -2.5, "neighbours_A": {"Al": [2.45, 2.45, 2.46, 2.49, 2.55, 2.71], "Cu": [2.59, 2.66, 2.71, 2.79]}, "next_atom_beyond_those_A": 3.33, "Voronoi_volume_A3": 13.2}, "nearest_atom_to_that_site_now_A": 1.88, "Cl_to_that_A": 2.43, "host_atoms_well_off_their_sites": 1, "over_the_lowest_form_eV": {"r²SCAN": 1.57}}], "main_hops": [{"hop": 1, "between_forms": ["C", "B"], "atoms_that_move_A": [["Al", 3.74], ["Cu", 1.38], ["Cl", 1.38], ["Al", 0.86]], "Cl_at_the_top": {"height_A": -1.73, "neighbours_A": {"Cu": [2.27, 2.45], "Al": [2.42, 2.48]}, "next_atom_beyond_those_A": 2.8, "Voronoi_volume_A3": 16.2}, "top_over_its_two_ends_eV": {"r²SCAN": [0.93, 1.3]}, "top_over_the_lowest_form_eV": {"r²SCAN": 2.5}}], "lowest_route_along_[010]": {"highest_hop": 1, "migration_barrier_eV": {"r²SCAN": 2.5, "PBEsol": 2.31, "RPBE": 2.13}}, "lowest_route_along_[-100]": {"highest_hop": 1, "migration_barrier_eV": {"r²SCAN": 2.5, "PBEsol": 2.31, "RPBE": 2.13}}}], "result": {"in the perfect crystal": {"migration_barrier_eV": {"r²SCAN": 1.37, "PBEsol": 1.33, "RPBE": 1.17}}, "along [010]": {"migration_barrier_eV": {"r²SCAN": 2.5, "PBEsol": 2.31, "RPBE": 2.13}}, "along [-100]": {"migration_barrier_eV": {"r²SCAN": 2.5, "PBEsol": 2.31, "RPBE": 2.13}}, "segregation_energy_eV_negative_if_bound": {"r²SCAN": -2.58, "PBEsol": -2.55, "RPBE": -2.14}, "easiest_top_over_the_lowest_state_in_the_perfect_crystal_eV": {"r²SCAN": -0.08, "PBEsol": -0.24, "RPBE": -0.01}, "easiest_direction_less_the_perfect_crystal_eV": {"r²SCAN": 1.14, "PBEsol": 0.98, "RPBE": 0.96}, "agreement": "The methods agree on the sign. In r²SCAN, PBEsol and RPBE the migration barrier is higher along the interface. They span 0.18 eV, or 16% of the largest.", "with_the_segregation_energy_counted": {"about": "That difference plus the segregation energy is the change in the activation energy of the flux that this defect carries, while it's dilute and in equilibrium with the perfect crystal. A strongly bound one soon fills its sites, and then gains less. Another defect may carry more.", "easiest_direction_less_the_perfect_crystal_eV": {"r²SCAN": -1.45, "PBEsol": -1.57, "RPBE": -1.18}, "agreement": "The methods agree on the sign. In r²SCAN, PBEsol and RPBE that flux has a lower activation energy along the interface. They span 0.39 eV, or 25% of the largest."}, "log10_rates": {"about": "The common logarithm of (kT/h) exp(−E/kT), per second, with that migration barrier as E. The prefactor is assumed, and entropies and correlation are left out, so it may be off by a few powers of ten. It's for a defect that is already there.", "at_100_C": {"easiest direction": {"r²SCAN": -20.9, "PBEsol": -18.3, "RPBE": -15.9, "spread": 5.0}, "perfect crystal": {"r²SCAN": -5.6, "PBEsol": -5.1, "RPBE": -2.9, "spread": 2.7}}, "at_400_C": {"easiest direction": {"r²SCAN": -5.6, "PBEsol": -4.1, "RPBE": -2.8, "spread": 2.8}, "perfect crystal": {"r²SCAN": 2.9, "PBEsol": 3.2, "RPBE": 4.4, "spread": 1.5}}}}, "structures": {"of": "Cl in place of Cu, with one Cu vacancy, at the interface, relaxed in r²SCAN", "cell_A": [[6.0007, 6.0007, 0.0], [-12.0015, 6.0007, 0.0], [1.5852, -1.3009, 23.6396]], "interface_at_z_A": 11.82, "symbols": "Al Al Al Al Al Al Al Al Al Al Al Al Ta Ta Ta Ta Ta Ta Ta Ta Ta Ta Ta Ta Ta Ta Ta N N N N N N N N N N N N N N N Cu Cu Cu Cu Cu Cu Al Al Al Al Al Al Al Al Al Al Al Al Al Al Al Al Al Al Al Al Al Al Al Al Al Al Al Al Al Al Al Al Al Al Al Al Al Al Al Al Al Al Al Al Al Al Al Al N N N N N N N N N N N N N N N Ta Ta Ta Ta Ta Ta Ta Ta Ta Ta Ta Ta Ta Ta Ta N N N N N N N N N N N N N N N Ta Ta Ta Ta Ta Ta Ta Ta Ta Ta Ta Ta Ta Ta Ta N N N N N N N N N N N N N N N Al Al Al Al Al Al Al Al Al Al Cu Cu Cu Cu Cu Cu Cu Cu Cu Cu Cu Cu Cu Cu Cu Cu Cu Cu Cu Cu Cu Cu Cu Cu Cu Cu Cu Cl", "lowest_form_A": [[-5.24, 8.85, 21.99], [-6.49, 4.3, 21.97], [0.87, 7.96, 22.42], [-8.79, 6.51, 22.09], [2.43, 3.26, 22.12], [0.14, -0.3, 22.0], [-7.89, 7.92, 0.05], [3.18, 6.41, 22.01], [-6.1, 5.56, 0.12], [0.24, 5.35, 22.81], [-0.71, 2.57, 22.01], [-2.41, 8.03, 22.04], [0.44, 1.29, 19.58], [-4.74, 10.48, 19.59], [-2.38, 2.1, 19.61], [4.44, 5.27, 19.61], [-6.81, 8.51, 19.63], [-5.17, 2.9, 19.63], [1.62, 6.07, 19.62], [2.41, 3.3, 19.55], [-8.79, 6.5, 19.52], [-8.01, 3.7, 19.61], [-1.15, 6.88, 19.66], [-0.36, 4.11, 19.62], [-3.97, 7.67, 19.57], [-3.17, 4.88, 19.68], [-6.0, 5.74, 19.59], [-1.16, 0.89, 21.03], [5.71, 4.12, 21.02], [-3.94, 1.64, 20.99], [2.83, 4.85, 21.01], [3.54, 2.09, 20.93], [-0.75, 8.52, 21.18], [0.04, 5.7, 20.96], [0.85, 2.9, 20.97], [1.65, 0.09, 20.95], [-3.58, 9.21, 20.99], [-2.76, 6.54, 20.97], [-1.92, 3.66, 20.97], [-5.59, 7.36, 20.91], [-4.88, 4.52, 20.93], [-7.64, 5.35, 20.95], [-4.39, 6.07, 22.14], [-5.01, 10.53, 0.31], [-2.65, 1.96, 0.21], [1.98, 3.51, 0.37], [-4.35, 3.86, 0.34], [-2.26, 4.6, 22.76], [-7.15, 6.81, 2.31], [-3.26, 9.0, 1.67], [-3.9, 6.08, 1.7], [-5.96, 9.96, 2.43], [-1.06, 0.76, 1.79], [-8.89, 8.82, 2.42], [-10.38, 6.86, 1.04], [0.16, 4.34, 2.13], [-1.28, 7.03, 2.07], [-3.05, 2.83, 2.33], [2.3, 5.95, 1.42], [-5.91, 3.88, 2.26], [-4.12, 9.9, 4.37], [-6.06, 5.77, 4.49], [-1.14, 8.77, 4.48], [-9.22, 6.8, 4.28], [1.82, 3.97, 4.58], [5.95, 5.88, 4.42], [-7.27, 8.77, 4.56], [2.92, 6.88, 4.42], [-4.2, 3.93, 4.47], [-0.06, 5.84, 4.58], [-1.14, 2.86, 4.4], [-3.06, 6.92, 4.4], [-7.15, 6.98, 6.74], [-3.1, 8.87, 6.7], [-4.12, 5.88, 6.76], [-6.12, 9.92, 6.75], [-1.16, 0.95, 6.75], [2.86, 2.86, 6.89], [-10.18, 5.91, 6.74], [-0.06, 3.84, 6.82], [-1.18, 6.93, 6.87], [-3.06, 2.91, 6.65], [1.93, 5.85, 6.84], [-6.06, 4.0, 6.76], [-4.79, 10.48, 8.95], [-6.0, 6.04, 8.99], [-5.18, 8.86, 11.15], [6.01, 5.71, 11.17], [0.51, 1.5, 8.91], [4.2, 5.2, 8.84], [-8.8, 6.93, 9.04], [4.02, 3.67, 11.23], [0.95, 8.0, 8.4], [-0.76, 2.49, 11.26], [3.21, 6.48, 11.2], [-3.22, 6.83, 9.07], [-1.18, 0.88, 12.31], [-6.36, 10.09, 12.28], [2.02, 7.67, 12.29], [2.85, 4.87, 12.35], [-8.37, 8.09, 12.34], [-0.77, 8.36, 12.41], [0.05, 5.63, 12.39], [0.83, 2.87, 12.36], [-10.4, 6.08, 12.32], [-3.56, 9.25, 12.23], [-2.76, 6.41, 12.35], [-1.98, 3.67, 12.31], [-5.56, 7.28, 12.28], [-4.72, 4.47, 12.42], [-7.65, 5.35, 12.4], [0.42, 1.27, 13.8], [-4.77, 10.47, 13.77], [-2.38, 2.08, 13.8], [4.43, 5.28, 13.79], [-6.76, 8.48, 13.78], [-5.2, 2.88, 13.78], [1.64, 6.07, 13.82], [2.43, 3.28, 13.81], [-8.78, 6.48, 13.8], [-1.96, 9.67, 13.74], [-1.17, 6.85, 13.84], [-0.37, 4.07, 13.82], [-3.97, 7.67, 13.78], [-3.17, 4.87, 13.83], [-5.98, 5.66, 13.76], [-1.18, 0.88, 15.23], [5.63, 4.08, 15.22], [-3.98, 1.68, 15.24], [2.83, 4.89, 15.24], [3.63, 2.09, 15.23], [-0.78, 8.48, 15.24], [0.03, 5.67, 15.26], [0.82, 2.88, 15.24], [1.61, 0.08, 15.22], [-3.57, 9.28, 15.21], [-2.78, 6.48, 15.26], [-1.98, 3.67, 15.26], [-5.58, 7.28, 15.22], [-4.78, 4.48, 15.24], [-7.58, 5.28, 15.21], [0.42, 1.28, 16.69], [-4.77, 10.48, 16.68], [-2.38, 2.08, 16.71], [4.43, 5.28, 16.7], [-6.77, 8.48, 16.68], [-5.18, 2.88, 16.71], [1.63, 6.09, 16.71], [2.43, 3.28, 16.69], [-8.77, 6.48, 16.67], [-7.97, 3.68, 16.68], [-1.17, 6.88, 16.73], [-0.38, 4.08, 16.72], [-3.97, 7.68, 16.68], [-3.18, 4.88, 16.73], [-5.97, 5.68, 16.68], [-1.18, 0.88, 18.12], [5.63, 4.09, 18.12], [-3.98, 1.7, 18.15], [2.84, 4.89, 18.12], [3.62, 2.1, 18.1], [-0.78, 8.49, 18.14], [0.02, 5.7, 18.15], [0.82, 2.88, 18.11], [1.62, 0.09, 18.1], [-3.57, 9.28, 18.11], [-2.77, 6.47, 18.15], [-1.98, 3.69, 18.15], [-5.59, 7.3, 18.11], [-4.78, 4.49, 18.15], [-7.58, 5.29, 18.1], [-2.27, 7.96, 11.3], [-7.19, 6.84, 11.27], [-9.13, 4.92, 11.25], [-3.64, 3.31, 11.3], [-1.51, 5.24, 11.23], [0.39, 7.22, 11.3], [-4.45, 5.95, 11.28], [1.25, 4.46, 11.25], [-2.26, 2.25, 9.02], [2.02, 1.69, 11.28], [-8.52, 5.23, 0.7], [-5.38, 8.01, 0.73], [4.34, 4.43, 0.69], [-0.28, 2.64, 0.24], [-1.97, 4.72, 0.68], [0.58, 7.71, 0.61], [-5.06, 7.77, 3.16], [-8.08, 4.7, 3.12], [0.82, 2.01, 3.05], [3.93, 4.93, 3.22], [0.87, 7.7, 3.17], [-2.09, 4.94, 3.16], [-8.15, 4.87, 5.53], [-5.12, 7.9, 5.52], [3.91, 4.9, 5.71], [0.87, 1.87, 5.61], [-2.12, 4.91, 5.56], [0.88, 7.88, 5.71], [-8.17, 4.91, 7.9], [1.77, 5.86, 9.28], [-0.78, 6.53, 9.32], [-11.0, 2.04, 7.95], [-4.15, 4.24, 9.05], [2.4, 3.3, 9.29], [-2.04, 4.84, 8.01], [-6.97, 8.76, 9.14], [-0.18, 3.93, 9.3], [-1.64, 9.69, 9.88]], "top_of_the_easiest_route_A": [[-5.24, 8.85, 21.99], [-6.49, 4.3, 21.97], [0.87, 7.96, 22.42], [-8.79, 6.51, 22.09], [2.43, 3.26, 22.12], [0.14, -0.3, 22.0], [-7.89, 7.92, 0.05], [3.18, 6.41, 22.01], [-6.1, 5.56, 0.12], [0.24, 5.35, 22.81], [-0.71, 2.57, 22.01], [-2.41, 8.03, 22.04], [0.44, 1.29, 19.58], [-4.74, 10.48, 19.59], [-2.38, 2.1, 19.61], [4.44, 5.27, 19.61], [-6.81, 8.51, 19.63], [-5.17, 2.9, 19.63], [1.62, 6.07, 19.62], [2.41, 3.3, 19.55], [-8.79, 6.5, 19.52], [-8.01, 3.7, 19.61], [-1.15, 6.88, 19.66], [-0.36, 4.11, 19.62], [-3.97, 7.67, 19.57], [-3.17, 4.88, 19.68], [-6.0, 5.74, 19.59], [-1.16, 0.89, 21.03], [5.71, 4.12, 21.02], [-3.94, 1.64, 20.99], [2.83, 4.85, 21.01], [3.54, 2.09, 20.93], [-0.75, 8.52, 21.18], [0.04, 5.7, 20.96], [0.85, 2.9, 20.97], [1.65, 0.09, 20.95], [-3.58, 9.21, 20.99], [-2.76, 6.54, 20.97], [-1.92, 3.66, 20.97], [-5.59, 7.36, 20.91], [-4.88, 4.52, 20.93], [-7.64, 5.35, 20.95], [-4.39, 6.07, 22.14], [-5.01, 10.53, 0.31], [-2.65, 1.96, 0.21], [1.98, 3.51, 0.37], [-4.35, 3.86, 0.34], [-2.26, 4.6, 22.76], [-7.2, 6.71, 2.3], [-3.29, 8.88, 1.66], [-3.94, 6.02, 1.71], [-6.0, 9.85, 2.42], [-1.06, 0.66, 1.75], [-8.91, 8.74, 2.42], [-10.35, 6.81, 1.02], [0.14, 4.28, 2.13], [-1.32, 6.86, 2.02], [-3.16, 2.66, 2.34], [2.29, 5.9, 1.36], [-6.0, 3.73, 2.2], [-4.2, 9.73, 4.41], [-6.13, 5.63, 4.5], [-1.27, 8.59, 4.4], [-9.27, 6.7, 4.22], [1.75, 3.86, 4.55], [5.9, 5.76, 4.38], [-7.28, 8.63, 4.56], [2.84, 6.74, 4.47], [-4.33, 3.7, 4.46], [-0.22, 5.66, 4.54], [-1.23, 2.71, 4.35], [-3.17, 6.74, 4.37], [-7.26, 6.86, 6.75], [-3.29, 8.85, 6.86], [-4.31, 5.61, 6.63], [-6.14, 9.7, 6.78], [-1.14, 0.79, 6.69], [2.75, 2.73, 6.88], [-10.22, 5.85, 6.68], [-0.26, 3.7, 6.79], [-1.5, 6.8, 6.73], [-3.18, 2.66, 6.64], [1.79, 5.56, 6.88], [-6.4, 3.64, 6.7], [-5.08, 10.81, 8.95], [-6.24, 5.7, 9.07], [-5.16, 8.92, 11.17], [6.01, 5.77, 11.23], [0.5, 1.64, 8.84], [4.13, 4.85, 8.55], [-8.83, 6.91, 9.02], [4.03, 3.68, 11.18], [0.6, 7.49, 8.32], [-0.8, 2.56, 11.22], [3.17, 6.56, 11.34], [-4.01, 7.13, 8.82], [-1.16, 0.9, 12.3], [-6.36, 10.11, 12.28], [2.01, 7.66, 12.4], [2.87, 4.88, 12.35], [-8.35, 8.1, 12.33], [-0.75, 8.48, 12.36], [0.06, 5.71, 12.36], [0.84, 2.89, 12.35], [-10.37, 6.11, 12.31], [-3.56, 9.3, 12.35], [-2.73, 6.46, 12.22], [-1.86, 3.7, 12.43], [-5.56, 7.32, 12.3], [-4.84, 4.57, 12.43], [-7.59, 5.31, 12.32], [0.43, 1.3, 13.8], [-4.77, 10.5, 13.78], [-2.37, 2.12, 13.78], [4.44, 5.3, 13.8], [-6.76, 8.51, 13.79], [-5.15, 2.9, 13.78], [1.64, 6.1, 13.82], [2.45, 3.3, 13.81], [-8.77, 6.5, 13.8], [-1.97, 9.69, 13.81], [-1.16, 6.89, 13.8], [-0.34, 4.1, 13.83], [-3.96, 7.7, 13.79], [-3.16, 4.88, 13.76], [-5.98, 5.72, 13.82], [-1.17, 0.9, 15.23], [5.64, 4.1, 15.23], [-3.97, 1.71, 15.24], [2.84, 4.9, 15.24], [3.64, 2.1, 15.23], [-0.76, 8.5, 15.24], [0.03, 5.71, 15.26], [0.84, 2.9, 15.24], [1.63, 0.1, 15.22], [-3.57, 9.3, 15.23], [-2.77, 6.49, 15.23], [-1.97, 3.7, 15.24], [-5.56, 7.31, 15.23], [-4.77, 4.5, 15.23], [-7.58, 5.3, 15.24], [0.43, 1.3, 16.69], [-4.77, 10.49, 16.69], [-2.37, 2.1, 16.7], [4.44, 5.3, 16.7], [-6.77, 8.5, 16.69], [-5.17, 2.9, 16.71], [1.63, 6.1, 16.71], [2.43, 3.3, 16.69], [-8.77, 6.49, 16.68], [-7.96, 3.69, 16.7], [-1.17, 6.9, 16.72], [-0.37, 4.1, 16.71], [-3.96, 7.69, 16.69], [-3.17, 4.89, 16.71], [-5.97, 5.7, 16.7], [-1.17, 0.89, 18.12], [5.63, 4.1, 18.13], [-3.98, 1.7, 18.14], [2.84, 4.9, 18.12], [3.63, 2.1, 18.1], [-0.77, 8.5, 18.15], [0.03, 5.7, 18.15], [0.82, 2.89, 18.11], [1.62, 0.1, 18.1], [-3.57, 9.29, 18.11], [-2.76, 6.48, 18.15], [-1.98, 3.7, 18.15], [-5.59, 7.31, 18.11], [-4.77, 4.5, 18.15], [-7.58, 5.3, 18.11], [-2.3, 8.09, 11.22], [-7.17, 6.94, 11.25], [-9.17, 4.94, 11.21], [-6.34, 4.12, 11.36], [-1.47, 5.17, 11.27], [0.54, 7.28, 11.2], [-4.4, 6.04, 11.3], [1.26, 4.5, 11.26], [-2.28, 1.63, 8.91], [2.02, 1.74, 11.27], [-8.52, 5.11, 0.7], [-5.41, 7.97, 0.75], [4.33, 4.37, 0.7], [-0.26, 2.58, 0.26], [-1.97, 4.67, 0.65], [0.57, 7.69, 0.6], [-5.14, 7.67, 3.21], [-8.14, 4.58, 3.12], [0.77, 1.91, 3.02], [3.88, 4.85, 3.22], [0.8, 7.5, 3.13], [-2.2, 4.78, 3.1], [-8.26, 4.77, 5.49], [-5.17, 7.72, 5.66], [3.86, 4.74, 5.72], [0.8, 1.78, 5.55], [-2.26, 4.69, 5.53], [0.74, 7.63, 5.67], [-8.26, 4.86, 7.9], [1.98, 5.86, 9.36], [-6.88, 3.18, 9.27], [-4.67, 3.85, 8.29], [2.37, 3.28, 9.3], [-2.24, 4.81, 8.0], [-6.8, 8.54, 9.14], [-0.12, 4.18, 9.24], [-3.31, 9.28, 9.39], [-3.33, 4.16, 10.09]]}, "notes_on_the_results": {"doubts": ["For Cl in place of Cu, with one Cu vacancy, at the interface: its route along [010] passes a form with an atom on another element's site, and such routes weren't sought systematically.", "For Cl in place of Cu, with one Cu vacancy, at the interface: its route along [-100] passes a form with an atom on another element's site, and such routes weren't sought systematically.", "For Cl in place of Cu, with one Cu vacancy, at the interface: its highest hop along [010] moves 4 atoms at once, by 7.4 Å in all, in a cell only 8.5 Å wide, so its barrier may depend on that width.", "For Cl in place of Cu, with one Cu vacancy, at the interface: its highest hop along [-100] moves 4 atoms at once, by 7.4 Å in all, in a cell only 8.5 Å wide, so its barrier may depend on that width.", "For Cl in place of Cu, with one Cu vacancy, in the perfect crystal: its lowest form has an atom on another element's site, and might come apart. Such forms weren't sought systematically, so other cells may have one that was missed. The relaxed hops of its routes don't pass that form, so its barriers assume equilibrium between the forms, and leaving it may take more.", "For Cl in place of Cu, with one Cu vacancy, in the perfect crystal: its route in any direction passes a form with an atom on another element's site, and such routes weren't sought systematically.", "At the interface a lone Cu vacancy's lowest form has antisites in r²SCAN. Those weren't sought systematically beside the guest, so the pair may be only metastable, and its values don't compare with that vacancy's."]}, "run_times": ["search for forms and paths on the learned potential PET-MAD (209 atoms): 16,499 s on 16 vCPUs (AMD EPYC).", "r²SCAN relaxations of forms, paths and saddles in the DFT code, 14 runs (209 atoms): 11 to 258 s each on one H100.", "force constants on the learned potential PET-MAD, from which DFT's optimiser starts, 9 runs (209 atoms): 63 to 657 s each on 8 vCPUs (AMD EPYC, Intel Xeon).", "search for forms and paths on the learned potential PET-MAD, 15 runs (95 to 209 atoms): 2 to 2,061 s each on 8 vCPUs (AMD EPYC, Intel Xeon).", "r²SCAN single point, with a search for lower electronic states, in the DFT code, 5 runs (209 to 210 atoms): 57 to 101 s each on one H100.", "PBEsol stresses of the perfect crystal, for its lattice, in the DFT code (6 atoms): 51 s on 16 vCPUs (AMD EPYC).", "PBEsol single point, with a search for lower electronic states, in the DFT code, 2 runs (209 atoms): 31 s each on one H100.", "RPBE stresses of the perfect crystal, for its lattice, in the DFT code (6 atoms): 49 s on 16 vCPUs (AMD EPYC).", "RPBE single point, with a search for lower electronic states, in the DFT code, 2 runs (209 atoms): 32 s each on one H100.", "PBEsol single point, with a search for lower electronic states, in the DFT code (210 atoms): 1,022 s on 16 vCPUs (Intel Xeon).", "RPBE single point, with a search for lower electronic states, in the DFT code (210 atoms): 638 s on 16 vCPUs (AMD EPYC).", "r²SCAN relaxations of forms, paths and saddles in the DFT code, 10 runs (95 atoms): 232 to 600 s each on 8 vCPUs (AMD EPYC 9755).", "r²SCAN single point, with a search for lower electronic states, in the DFT code, 8 runs (95 to 96 atoms): 450 to 665 s each on 8 vCPUs (AMD EPYC, AMD EPYC 9755).", "PBEsol single point, with a search for lower electronic states, in the DFT code, 4 runs (95 to 96 atoms): 228 to 275 s each on 8 vCPUs (AMD EPYC, AMD EPYC 9755).", "RPBE single point, with a search for lower electronic states, in the DFT code, 4 runs (95 to 96 atoms): 194 to 302 s each on 8 vCPUs (AMD EPYC, AMD EPYC 9755)."]}